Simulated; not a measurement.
{"formula": "NiAl2O4", "space_group": "Cm", "property": "effective masses", "method": {"name": "r²SCAN+U without spin–orbit coupling or phonons, as the bare bands' conductivity masses, averaged over each edge's carriers at 300 K", "program": "The DFT code and BoltzTraP2 26.3.1"}, "notes": ["A carrier's mass is the harmonic mean over directions.", "The distance to the next band is the least at one k-point, among the states within 0.1 eV of the edge.", "The moments are held in their order, which a real crystal may have lost at 300 K. Another order, even of nearly the same energy, can halve or double a heavy mass.", "Values are capped at 50 mₑ. A heavier mass is only rough, and the interpolation's noise can make it far too light.", "These masses can depend strongly on the U, and with the same U two codes differed by a quarter in one of our tests. Real carriers in such a crystal may hop as small polarons, which are left out.", "The remaining notes are on the crystal's structure and ground state.", "In our tests on oxides of divalent Mn or Ni, the gap in r²SCAN with a U was mostly too narrow, by up to 1.8 eV.", "r²SCAN+U can choose the wrong magnetic order, or give one to a crystal that really has none."], "caution": "Some of these results are doubtful; see the notes after them.", "structure": {"cell": {"a": 9.872, "b": 5.723, "c": 18.761, "beta": 99.86}, "sites": [["Ni", "2a", 0, 0, 0], ["Ni", "2a", 0.037, 0, 0.5935], ["Ni", "2a", 0.1226, 0, 0.8747], ["Ni", "2a", 0.247, 0, 0.7502], ["Ni", "2a", 0.5059, 0, 0.499], ["Ni", "2a", 0.6315, 0, 0.3749], ["Ni", "2a", 0.7541, 0, 0.2495], ["Ni", "2a", 0.877, 0, 0.1247], ["Al", "2a", 0.227, 0, 0.158], ["Al", "2a", 0.281, 0, 0.3403], ["Al", "2a", 0.3783, 0, 0.6217], ["Al", "2a", 0.4729, 0, 0.908], ["Al", "2a", 0.5268, 0, 0.0917], ["Al", "2a", 0.7256, 0, 0.6546], ["Al", "2a", 0.7729, 0, 0.8435], ["Al", "2a", 0.9817, 0, 0.4083], ["Al", "4b", 0.0041, 0.2502, 0.2497], ["Al", "4b", 0.2498, 0.25, 0.0002], ["Al", "4b", 0.2581, 0.2484, 0.4988], ["Al", "4b", 0.4981, 0.2521, 0.7507], ["O", "2a", 0.0518, 0, 0.6993], ["O", "2a", 0.0646, 0, 0.1916], ["O", "2a", 0.1951, 0, 0.0592], ["O", "2a", 0.2116, 0, 0.5567], ["O", "2a", 0.3126, 0, 0.4371], ["O", "2a", 0.3104, 0, 0.9416], ["O", "2a", 0.4439, 0, 0.3068], ["O", "2a", 0.4429, 0, 0.8087], ["O", "2a", 0.5551, 0, 0.6877], ["O", "2a", 0.5589, 0, 0.1897], ["O", "2a", 0.6888, 0, 0.0575], ["O", "2a", 0.7004, 0, 0.5579], ["O", "2a", 0.8047, 0, 0.9413], ["O", "2a", 0.8207, 0, 0.4432], ["O", "2a", 0.9315, 0, 0.8082], ["O", "2a", 0.9493, 0, 0.3093], ["O", "4b", 0.0736, 0.2527, 0.9411], ["O", "4b", 0.0819, 0.2468, 0.4413], ["O", "4b", 0.18, 0.2477, 0.3075], ["O", "4b", 0.1738, 0.2549, 0.8088], ["O", "4b", 0.3235, 0.239, 0.6862], ["O", "4b", 0.3279, 0.247, 0.191], ["O", "4b", 0.4256, 0.2302, 0.5613], ["O", "4b", 0.426, 0.2467, 0.058]], "relaxed_in": "r²SCAN+U (U = 2.4 eV on Ni)", "starting_structure": "a calculated one from the Materials Project"}, "values": {"electron_mass_mₑ": 19, "electron_masses_by_direction_mₑ": {"along b": 6.8, "along a": "over 50", "normal to the ab plane": "over 50"}, "electron_density_of_states_mass_mₑ": 6.9, "effective_density_of_conduction_states_at_300_K_per_cm3": 4.5e+20, "distance_to_the_next_conduction_band_of_its_spin_eV": 0.07, "hole_mass_mₑ": "over 50", "hole_masses_by_direction_mₑ": {"along b": "over 50", "along a": "over 50", "normal to the ab plane": "over 50"}, "hole_density_of_states_mass_mₑ": 13, "effective_density_of_valence_states_at_300_K_per_cm3": 1.1e+21, "distance_to_the_next_valence_band_of_its_spin_eV": 0.21}, "ground_state": {"method": "r²SCAN+U", "program": "dft", "energy_above_hull_meV_per_atom": 26, "magnetic_order": "antiferromagnetic"}, "notes_on_the_results": {"notes": ["Electrons: 6.81 mₑ along b, 92 along a and over 100000 normal to the ab plane, with a harmonic mean of 19.0. Their density-of-states mass, with all bands and valleys, is 6.89 mₑ. At the edge's own wavevector, the next band of its spin lies 0.14 eV higher. Among the states within 0.1 eV of the edge, that vertical distance falls to about 0.07 eV.", "Holes: 64 mₑ along b, 78 along a and 79000 normal to the ab plane, with a harmonic mean of 100. Their density-of-states mass, with all bands and valleys, is 12.7 mₑ. At the edge's own wavevector, the next band of its spin lies 0.31 eV lower. Among the states within 0.1 eV of the edge, that vertical distance falls to about 0.21 eV.", "The magnetic cell is twice as large as the crystal's primitive cell. That folds the bands, so the next band can be the same one, brought from another wavevector.", "The remaining notes are on the crystal's structure and ground state.", "The crystal lies 26 meV per atom above another structure of this formula, one from OQMD in space group P4_122."], "on_the_method": {"known_error": "We have no test on magnets or on bands as narrow as its electrons' and holes', whose masses depend strongly on the functional and the U, and whose real carriers often hop as small polarons."}}, "run_times": {"this_property": ["r²SCAN+U single point with band energies, 9 runs (112 atoms, 49 k-points, spin-polarised): from 2.8 min (bands at 1 k-point) to 15 min (bands at 108 k-points) on 16 vCPUs (AMD EPYC), summing to 92 min.", "BoltzTraP2, band interpolation and Boltzmann transport (112 atoms, 14 bands, 72 irreducible k-points): 4 s on 4 vCPUs (AMD EPYC).", "Together these used 25 vCPU-hours."]}}